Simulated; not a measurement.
{"formula": "IrWO6", "space_group": "P2_1/c", "property": "orbital make-up of the electronic states", "method": {"name": "r²SCAN, with Löwdin's projections of the states", "program": "our DFT code", "known_error": "In our tests on 61 crystals, our DFT code and VASP agreed within 0.05 eV on a centre and 1 point on a share nine times in ten, but another choice of orbitals often changes a share by 10 to 60% of itself, and typically moves a centre by 0.1 eV, or by 0.3 for an early metal's d and 0.7 for a metal's p."}, "notes": ["Our DFT code projects the states on free atoms' orbitals, made orthogonal by Löwdin's method, and our own script averages over energy, so counts and shares are approximate.", "A shell's centre is the mean energy of the middle 80% of its filled states, over all its element's atoms, and its marks are the means around their 10% and 90% points. Its count includes its share of the bonds, so a formally empty shell has one too.", "What a shell has below the lowest energy that is counted, as in the 2s bands of N, O and F, is left out, so its count can be short.", "Energies are from the Fermi level, and states are counted down to −12 eV. A shell may have gaps between its marks, so its centre is a mean and needn't be a level. Weight in a distant band can pull a mark far out, and the centre too.", "Densities of states are of both spins, and are converged to about 5%, except beside narrow peaks and in dips. Those at the Fermi level are averaged over about 0.1 eV, so beside a steep edge they take in its tail.", "The rest of the states lies in shells that aren't named, such as most elements' outer s, or in no orbital, as between the atoms. Most metals' empty p shells aren't projected on, so their neighbours' counts and shares take in part of that weight.", "These states are calculated without spin–orbit coupling, which would split Ir 5d and W 5d.", "The remaining notes are on the crystal's structure and ground state.", "Without a U, r²SCAN can turn an insulating oxide or halide with moments into a metal.", "The magnetic orders were compared without spin–orbit coupling, which is strong on Ir, and can change which is lowest.", "r²SCAN can give a metal moments that are too large, or that the real one lacks, and can choose the wrong order."], "values": {"filled_shells": {"Ir 5d": {"electrons_per_atom": 6.0, "centre_eV": -5.57, "lower_mark_eV": -8.3, "upper_mark_eV": -0.7}, "W 5d": {"electrons_per_atom": 3.1, "centre_eV": -5.21, "lower_mark_eV": -8.3, "upper_mark_eV": -2.5}, "O 2p": {"electrons_per_atom": 4.8, "centre_eV": -3.78, "lower_mark_eV": -7.4, "upper_mark_eV": -1.2}}, "states_at_the_fermi_level_per_eV_per_atom": 0.15, "mean_states_per_eV_per_atom_in_ranges_from_the_fermi_level": {"−1.5 to 0 eV": 0.44, "−0.3 to 0 eV": 0.27, "0 to 0.3 eV": 0.17, "0 to 1.5 eV": 0.25}, "shares_at_the_fermi_level_percent": {"O 2p": 59, "Ir 5d": 37, "W 5d": 3, "the rest": 2}, "states_at_the_fermi_level_per_eV_per_atom_of_its_element": {"Ir 5d": 0.44, "W 5d": 0.036, "O 2p": 0.12}}, "structure": {"cell": {"a": 5.217, "b": 5.268, "c": 9.097, "beta": 125}, "sites": [["Ir", "2a", 0, 0, 0], ["W", "2d", 0.5, 0, 0.5], ["O", "4e", 0.1821, 0.2118, 0.4724], ["O", "4e", 0.3046, 0.0077, 0.2494], ["O", "4e", 0.2613, 0.7106, 0.4722]], "relaxed_in": "r²SCAN", "starting_structure": "a calculated one from the Alexandria database"}, "ground_state": {"method": "r²SCAN", "program": "our DFT code", "energy_above_hull_meV_per_atom": 113, "magnetic_order": "antiferromagnetic"}, "notes_on_the_results": {"notes": ["Within 1.5 eV of the Fermi level the density of states, per eV and atom and averaged over about 0.1 eV, is highest (0.89) at −1.40 eV. It stays above half of that from −2.98 to −1.12 eV, which reaches beyond those 1.5 eV. Within 1.5 eV of the Fermi level it is lowest (0.000) at the upper end of that range.", "The remaining notes are on the crystal's structure and ground state.", "Spin–orbit coupling takes the ground state's density of states at the Fermi level from 0.15 to 0.20 per eV per atom."]}, "run_times": {"this_property": ["Our DFT code, r²SCAN single point with density of states (16 atoms, 245 k-points, 1,521-point k-mesh for the density of states, spin-polarised): 2.2 min on 16 vCPUs (AMD EPYC)."]}}